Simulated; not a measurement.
{"formula": "CaAu2Zn10", "space_group": "Fmmm", "property": "electric field gradients and quadrupole couplings", "method": {"name": "r²SCAN", "program": "dft", "known_error": "These runs use's own PAW data, which differ from the ground state's."}, "notes": ["The gradients are for atoms at rest. Vzz is the tensor's principal value of largest size. A coupling is the size of eQVzz/h, for the isotope's tabulated quadrupole moment Q (Stone, IAEA, INDC(NDS)-0833, 2021). A site's number counts its element's sites in the structure's order.", "Spin–orbit coupling is left out, which can move the gradients at and beside Au. In our tests it moved some heavy elements' by next to nothing, and Bi's in Bi₂Se₃ by over half."], "caution": "Some of these results are doubtful; see the notes after them.", "values": {"sites": {"Ca": {"Vzz_1e21_V_per_m2": -1.01, "asymmetry": 0.32, "isotope": "43Ca", "quadrupole_coupling_size_MHz": 0.992, "highest_NQR_line_MHz": 0.21}, "Au": {"Vzz_1e21_V_per_m2": -13.9, "asymmetry": 0.13, "Vzz_axis": "towards a neighbouring Au", "isotope": "197Au", "quadrupole_coupling_size_MHz": 184, "highest_NQR_line_MHz": 92.2}, "Zn1": {"Vzz_1e21_V_per_m2": -1.58, "asymmetry": 0.71, "isotope": "67Zn", "quadrupole_coupling_size_MHz": 4.67, "highest_NQR_line_MHz": 1.3}, "Zn2": {"Vzz_1e21_V_per_m2": -3.2, "asymmetry": 0.78, "isotope": "67Zn", "quadrupole_coupling_size_MHz": 9.44, "highest_NQR_line_MHz": 2.59}, "Zn3": {"Vzz_1e21_V_per_m2": 3.31, "asymmetry": 0.47, "isotope": "67Zn", "quadrupole_coupling_size_MHz": 9.75, "highest_NQR_line_MHz": 2.81}}}, "structure": {"cell": {"a": 5.391, "b": 12.349, "c": 12.698}, "sites": [["Ca", "4a", 0, 0, 0], ["Au", "8e", 0.25, 0.25, 0], ["Zn", "8d", 0.25, 0, 0.25], ["Zn", "16m", 0, 0.108, 0.385], ["Zn", "16m", 0, 0.1771, 0.1793]], "relaxed_in": "r²SCAN", "starting_structure": "a calculated one from the Alexandria database"}, "ground_state": {"method": "r²SCAN", "program": "dft", "energy_above_hull_meV_per_atom": 78, "magnetic_order": "none"}, "notes_on_the_results": {"notes": ["Among the atoms of Au, Vzz lies along 2 different directions.", "By Löwdin's projections in the DFT code, Au's d orbitals hold 9.74 electrons, and dxy + dx²−y² − (dxz + dyz)/2 − dz² is +0.03, with z along the axis of Vzz. These counts move charge from anions to cations, so they compare only between sites with like neighbours, and to about 0.03 electron. A positive imbalance makes Vzz more positive, but uneven p orbitals, which aren't counted, often outweigh it.", "The gradient at Au is less sure than the known error says. Those of linear gold(I) were 11 to 38% too small, and those of square-planar gold(III) up to 1.9 mm/s off, most of all where the measured one is near zero.", "At Ca, Zn1, Zn2 and Zn3, a coarser mesh of k-points may change the gradient by up to a quarter, or by 0.04 × 10²¹ V/m² where it is small."]}, "run_times": {"this_property": ["r²SCAN single point with electric field gradients (13 atoms, 864 k-points): 2.7 min on 4 vCPUs (Intel Xeon).", "r²SCAN single point with electric field gradients on a coarser k-mesh as a check (13 atoms, 500 k-points): 72 s on 4 vCPUs (Intel Xeon).", "r²SCAN single point (13 atoms, 500 k-points): 18 s on 16 vCPUs (Intel Xeon).", "Together these used 20 vCPU-minutes."]}}